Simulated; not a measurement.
{"formula": "Zr2Fe2Ga", "space_group": "P4/mbm", "property": "electric field gradients and quadrupole couplings", "method": {"name": "r²SCAN", "program": "dft", "known_error": "In our tests on 74 crystals, none a known magnet or with a U, 83 quadrupole couplings lay typically 10% from the measured ones, but small ones can be far off, and in four salts with nearly degenerate d orbitals Fe's Mössbauer splittings were mostly 1.6 to 3 times too large."}, "notes": ["The gradients are for atoms at rest. Vzz is the tensor's principal value of largest size. A coupling is the size of eQVzz/h, for the isotope's tabulated quadrupole moment Q (Stone, IAEA, INDC(NDS)-0833, 2021).", "The gradients are those of the magnetic state, whose order, uneven filling of the orbitals or slight distortion can give a site a gradient or an asymmetry that the structure's symmetry forbids. Where it makes a site's atoms differ, the largest is given. An NQR line leaves out the hyperfine field of that order, which would split it.", "The remaining notes are on the crystal's structure and ground state.", "r²SCAN puts the magnetic metals Cr, Fe and Co too low in energy beside many of their compounds, so one that has been made can seem unstable, most of all where that element is among its competing phases.", "r²SCAN can give a metal moments that are too large, or that the real one lacks, and can choose the wrong order."], "caution": "Some of these results are doubtful; see the notes after them.", "values": {"sites": {"Zr": {"Vzz_1e21_V_per_m2": 5.57, "asymmetry": 0.67, "isotope": "91Zr", "quadrupole_coupling_size_MHz": 23.7, "highest_NQR_line_MHz": 6.63}, "Fe": {"Vzz_1e21_V_per_m2": 3.19, "asymmetry": 0.19}, "Ga": {"Vzz_1e21_V_per_m2": 6.23, "asymmetry": 0.0, "Vzz_axis": "along c", "isotope": "69Ga", "quadrupole_coupling_size_MHz": 25.7, "highest_NQR_line_MHz": 12.9}}}, "structure": {"cell": {"a": 6.93, "c": 3.512}, "sites": [["Zr", "4g", 0.1816, 0.6816, 0], ["Fe", "4h", 0.3858, 0.8858, 0.5], ["Ga", "2b", 0, 0, 0.5]], "relaxed_in": "r²SCAN", "starting_structure": "a guess, made by putting other elements into a known structure and scaling its cell"}, "ground_state": {"method": "r²SCAN", "program": "dft", "energy_above_hull_meV_per_atom": 227, "magnetic_order": "ferromagnetic"}, "notes_on_the_results": {"notes": ["By Löwdin's projections, Ga's p orbital along the axis of Vzz holds 0.78 electrons, and the two across it 0.96 each on average. These counts move charge from anions to cations, so they compare only between sites with like neighbours, and to about 0.03 electron. In our tests an imbalance of under 0.2 electron followed the gradient poorly.", "At Zr and Fe, a coarser mesh of k-points may change the gradient by up to a quarter, or by 0.04 × 10²¹ V/m² where it is small."]}, "run_times": {"this_property": ["r²SCAN single point with electric field gradients, 2 runs (10 atoms, spin-polarised): 34 s (1,078 k-points) and 74 s (2,352 k-points) on 16 vCPUs (AMD EPYC).", "r²SCAN single point (10 atoms, 512 k-points, spin-polarised): 97 s on 4 vCPUs (AMD EPYC).", "Together these used 35 vCPU-minutes."]}}